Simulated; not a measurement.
{"formula": "WOCl4", "space_group": "I4", "property": "the electronic and static permittivities, Born charges and optical vibrations at Γ", "method": {"name": "the dielectric response, starting from the crystal as relaxed in PBE+U (U = 6.2 eV on W)", "program": "our DFT code", "run_in": "PBE+U", "as_run": ["Our DFT code calculated the response to a field and the vibrations at Γ by perturbation theory in PBE+U, for the relaxed crystal."], "by_quantity": ["birefringence: PBE+U, of the electrons alone, at long wavelengths; in size", "refractive index: PBE+U, of the electrons alone, at long wavelengths"], "in_general": "Perturbation theory gives the electronic permittivity and, except in most magnets, the Born charges. Where it can't take the ground state's functional, another stands in. Harmonic vibrations give the ions' part. Against measurements, r²SCAN's electronic permittivity was typically 5% off (HSE06's 2%), at worst 31% high or 66% low, and the top frequency 3%. Across 120 crystals, r²SCAN's static permittivity was typically 4% off below 20, and 21% above. Our DFT code gives the electrons' response and force constants. A repeat uses VASP. Our own scripts take slopes where runs give only forces or Berry phases, impose symmetry and sum rules, find the modes, and apply Gonze and Lee's formulas."}, "notes": ["Our DFT code calculated the response to a field and the vibrations at Γ by perturbation theory in PBE+U, for the relaxed crystal."], "caution": "Some of these results are doubtful; see the notes after them.", "values": {"electronic_permittivity": 2.89, "static_permittivity": 3.8, "refractive_index": 1.701, "birefringence": 0.085, "lowest_optical_vibration_at_Γ_in_cm⁻¹": 19, "highest_vibration_at_Γ_without_the_longitudinal_shift_in_cm⁻¹": 799, "highest_vibration_at_Γ_with_the_longitudinal_shift_in_cm⁻¹": 882}, "structure": {"cell": {"a": 9.72, "c": 3.972}, "sites": [["W", "2a", 0, 0, 0], ["O", "2a", 0, 0, 0.4385], ["Cl", "8c", 0.0507, 0.7696, 0.9238]], "relaxed_in": "PBE+U (U = 6.2 eV on W)", "starting_structure": "a measured one from the Crystallography Open Database"}, "notes_on_the_results": {"notes": ["Electronic permittivity ε∞, with the ions held: 2.80 in the plane of a and b and 3.09 along c, with a mean of 2.89. Well below the gap and above the vibrations, the mean gives a refractive index of 1.701, and the birefringence is 0.085, with the higher index for a field along c.", "Born charges in e, as means over directions: W +4.93 (principal values +4.29, +4.29 and +6.21), O −1.93 (principal values −4.86, −0.46 and −0.46), Cl −0.75 (principal values −1.62, −0.32 and −0.32). For a shift and a field along c they are +6.21, −4.86 and −0.34.", "Static permittivity, with the ions free and the cell held: 3.53 in the plane of a and b and 4.27 along c, with a mean of 3.78. Of the 0.88 that the ions add to the mean, 0.28 comes from the vibration at 355 cm⁻¹ (kinetic energy 78% Cl and 19% W), 0.23 from that at 799 cm⁻¹ (94% O) and 0.16 from that at 158 cm⁻¹ (60% Cl and 39% W). The lowest vibration that adds 0.1 or more is at 130 cm⁻¹ (85% Cl and 12% W), and adds 0.11. The polar vibrations' mean frequency, weighted by what each adds and taken over inverse squares, is 230 cm⁻¹. That leaves out those under 130 cm⁻¹, which together add only 0.01.", "Optical vibrations at Γ, without the longitudinal shift, in cm⁻¹: 19*, 94, 115* (×2), 130* (×2), 158*, 194, 314, 330* (×2), 355* (×2), 376*, 799*. Those marked * are infrared-active. The lowest one's kinetic energy is 100% Cl, and the highest one's 94% O. With the field that a long polar wave brings, the highest frequency in any direction is 882 cm⁻¹.", "The lowest frequency is too near zero to tell whether the crystal would distort, since for such a vibration a real one under 20 cm⁻¹ can't be told from an imaginary one."], "on_the_method": {"caveats": ["The lowest frequency is too near zero to tell whether the crystal would distort, since for such a vibration a real one under 20 cm⁻¹ can't be told from an imaginary one.", "Its layers, chains or molecules are all but unbound in this functional, so its volume probably depends on where the relaxation stopped."]}}, "run_times": {"this_calculation": ["Our DFT code, PBE+U DFPT Γ-point phonons, permittivity and Born charges with their ground state (6 atoms, 81 k-points, 160-point k-mesh for the field's response in a reduced basis): 3.2 min on 4 vCPUs (Intel Xeon)."]}}